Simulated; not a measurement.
{"formula": "La4As2PTe", "space_group": "P2/m", "property": "orbital make-up of the electronic states", "method": {"name": "r²SCAN+rVV10, with Löwdin's projections of the states", "program": "our DFT code", "known_error": "In our tests on 61 crystals, our DFT code and VASP agreed within 0.05 eV on a centre and 1 point on a share nine times in ten, but another choice of orbitals often changes a share by 10 to 60% of itself, and typically moves a centre by 0.1 eV, or by 0.3 for an early metal's d and 0.7 for a metal's p."}, "notes": ["Our DFT code projects the states on free atoms' orbitals, made orthogonal by Löwdin's method, and our own script averages over energy, so counts and shares are approximate.", "A shell's centre is the mean energy of the middle 80% of its filled states, over all its element's atoms, and its marks are the means around their 10% and 90% points. Its count includes its share of the bonds, so a formally empty shell has one too.", "Energies are from the Fermi level, and states are counted down to −12 eV, or −17 for La 5d, As 4s, As 4p, P 3p, Te 5s and Te 5p. A shell may have gaps between its marks, so its centre is a mean and needn't be a level. Weight in a distant band can pull a mark far out, and the centre too.", "Densities of states are of both spins, and are converged to about 5%, except beside narrow peaks and in dips. Those at the Fermi level are averaged over about 0.1 eV, so beside a steep edge they take in its tail.", "The rest of the states lies in shells that aren't named, such as most elements' outer s, or in no orbital, as between the atoms. Most metals' empty p shells aren't projected on, so their neighbours' counts and shares take in part of that weight.", "The d shell of La is wide enough to take in part of the neighbours' states, so its weight in the filled states and at the Fermi level can be too high.", "The f shell of La is empty in the free atom, so its count is mixed in from other states, and its weight in the filled states and at the Fermi level depends much on the projection.", "These states are calculated without spin–orbit coupling, which would split Te 5p."], "values": {"filled_shells": {"La 5d": {"electrons_per_atom": 2.0, "centre_eV": null, "lower_mark_eV": null, "upper_mark_eV": -1.0}, "La 4f": {"electrons_per_atom": 0.2, "centre_eV": -2.12, "lower_mark_eV": -5.1, "upper_mark_eV": -0.7}, "As 4s": {"electrons_per_atom": 1.5, "centre_eV": -10.36, "lower_mark_eV": -10.5, "upper_mark_eV": -10.0}, "As 4p": {"electrons_per_atom": 3.8, "centre_eV": -2.35, "lower_mark_eV": -3.3, "upper_mark_eV": -1.6}, "P 3p": {"electrons_per_atom": 3.9, "centre_eV": -2.32, "lower_mark_eV": -3.1, "upper_mark_eV": -1.6}, "Te 5s": {"electrons_per_atom": 1.5, "centre_eV": -11.93, "lower_mark_eV": -12.0, "upper_mark_eV": -11.5}, "Te 5p": {"electrons_per_atom": 4.3, "centre_eV": -3.69, "lower_mark_eV": -4.3, "upper_mark_eV": -2.4}}, "states_at_the_fermi_level_per_eV_per_atom": 0.27, "mean_states_per_eV_per_atom_in_ranges_from_the_fermi_level": {"−1.5 to 0 eV": 0.15, "−0.3 to 0 eV": 0.22, "0 to 0.3 eV": 0.37, "0 to 1.5 eV": 0.65}, "shares_at_the_fermi_level_percent": {"La 5d": 74, "La 4f": 11, "As 4p": 6, "P 3p": 3, "Te 5p": 2, "the rest": 4}, "states_at_the_fermi_level_per_eV_per_atom_of_its_element": {"La 5d": 0.4, "La 4f": 0.056, "As 4s": 0.001, "As 4p": 0.063, "P 3p": 0.065, "Te 5s": 0.001, "Te 5p": 0.05}}, "structure": {"cell": {"a": 7.597, "b": 4.382, "c": 7.631, "beta": 109.25}, "sites": [["La", "2m", 0.247, 0, 0.7608], ["La", "2n", 0.2374, 0.5, 0.233], ["As", "1a", 0, 0, 0], ["As", "1f", 0, 0.5, 0.5], ["P", "1e", 0.5, 0.5, 0], ["Te", "1g", 0.5, 0, 0.5]], "relaxed_in": "r²SCAN+rVV10", "starting_structure": "a calculated one from the Alexandria database"}, "ground_state": {"method": "r²SCAN+rVV10", "program": "our DFT code", "energy_above_hull_meV_per_atom": 26, "magnetic_order": "none"}, "notes_on_the_results": {"notes": ["Part of La 5d lies far down, among the s bands, which pull its lower mark down to −8.4 eV, and can pull its centre too, which comes out at −2.94 eV, so neither is given as a value.", "Within 1.5 eV of the Fermi level the density of states, per eV and atom and averaged over about 0.1 eV, is highest (1.29) at the upper end of that range. Within 1.5 eV of the Fermi level it is lowest (0.013) at −0.95 eV."]}, "run_times": {"this_property": ["Our DFT code, r²SCAN+rVV10 single point with density of states (8 atoms, 200 k-points, 1,215-point k-mesh for the density of states): 43 s on 16 vCPUs (AMD EPYC)."]}}